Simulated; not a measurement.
{"stack_from_the_bottom_up": "MoSi2(110) | about 15 O atoms per nm² | MoSi2(110)", "subject": "The electrical resistance and the adhesion of a join that holds foreign atoms, such as an etch, a precursor or the air leaves, as at the floor of a via in a chip's wiring.", "series": ["Conductors on both sides of about 15 O atoms per nm² (what changes is the conductor)", "O between two crystals of MoSi2(110) (what changes is its amount)"], "method": {"structure": "Plane-wave PAW r²SCAN in our DFT code, at 0 K, with a smooth cutoff centred on 540 eV and no spin–orbit coupling. The slab has 140 atoms and 71 Å², with vacuum beyond it and a dipole correction. Its crystals share one plane lattice, at which each bulk was relaxed along the normal. Each lead's outer planes keep that bulk's spacing, and the upper ones move as one block. The rest was relaxed with 12 k-points in the plane and 0.2 eV of Gaussian smearing, with spin. The candidate forms were ranked without spin, and only the lowest few were tried with it.", "search": "The learned potentials PET-MAD-XS and PET-MAD proposed forms, in 2,430 relaxations and short anneals. Those varied each crystal's translation and twin, the foreign atoms' places, those of a compound's unlike atoms, and the number of each lead's atoms at its face (by whole formula units), which come from or go to its bulk. The first, independent searches ended 0.00, 0.09, 0.21 and 0.36 J/m² over PET-MAD's lowest, and others went on from their forms, so a lower one may well exist. r²SCAN relaxed 13 forms, and a further search followed. It started from the given form of the same residue in WSi2, scaled and with this conductor's atoms. Searches like the first went on from there, for 360 relaxations and anneals. r²SCAN relaxed 9 new forms, and the lowest of all that kept both leads' crystals whole is given. The first searches missed it, so a lower one may well exist. The faces, their orientation and the repeat were chosen, and the foreign atoms were kept at the join and from forming a gas's molecules, so their loss wasn't tried.", "resistance": "Landauer transmission at zero bias between two semi-infinite perfect crystals, from plane-wave PAW DFT in our DFT code, in r²SCAN, PBEsol and LDA, all on one structure. The junction's potential comes from a slab of 260 atoms, with about 15 Å or more of each crystal, k-points that span 38 Å or more, a Gaussian smearing of 0.1 eV and no search for lower electronic states. Each crystal's potential comes from a bulk run of its own. The plane waves fade out smoothly around 540 eV in r²SCAN, 510 eV in PBEsol and 540 eV in LDA. The conductance per area, G, is averaged over the electrons' energies at 300 K, with the atoms at rest, and is summed over 974 inequivalent k-points in r²SCAN, which the program refined. With G₁ and G₂ the perfect crystals' ballistic conductances, the specific resistance is 1/G − (1/G₁ + 1/G₂)/2, a formula that takes the arriving electrons' directions to be randomised. G is both spins' sum, as if they mixed freely in the crystals. 1 fΩ m² is 10⁻¹⁵ Ω m².", "adhesion": "The work of separation is the least that was found for a cut at the join, with the foreign atoms free to take any place on either face, so a fast crack may need more. The leads' atoms only relax after each such move, though that can rebuild a face. None comes from or goes to the bulk on parting, so the faces keep any vacancies of the join. The potentials relaxed 817 partings, and r²SCAN their best 6. Those came from two independent searches, whose works differed by 0.06 J/m² (3.5%). They tried other places for the foreign atoms only in cuts that ran among them or within about a plane of the nearest, though then from any depth, and only relaxed the other cuts. Each half keeps the stack's plane lattice, and was shaken and relaxed by r²SCAN, with no other search for reconstructions. The energies are single points with 28 k-points and 0.15 eV of smearing, extrapolated to none, each with a search for lower electronic states, which tries other magnetic orders in r²SCAN only. PBEsol and RPBE use r²SCAN's structures, scaled evenly to their own mean volume of the two leads."}, "checks_and_errors": {"resistance": "This method missed its lab check. On sharp joins of 27 pairs of elemental metals, the main method differed from the resistances measured in cold, mostly sputtered multilayers by a factor of 1.8 on average, with 16 too high, and several off by over threefold. A magnet counted by a quarter of the sum of its two spins' resistances. Without the 4 pairs that mix most in those samples the mean factor was 1.6. Where two pairs' measurements differ by over 75%, it ordered them rightly 83% of the time. Through a layer of h-BN it was many orders of magnitude under the one measurement, whose transferred sheet may not have been in clean contact. We found no usable measurement for a conducting liner, a residue or a compound's join. As a second code, SIESTA with TBtrans repeated 88 of our smaller junctions in PBEsol, on the same structures and by the same formula. Of those, 53 had a liner or residue, and 81 were drawn at random. It gave no result on 2 more. It hadn't finished 2 more. Our DFT code's whole resistance differed from SIESTA's by a median 1.9%, and by at most 17%.", "adhesion": "Works of adhesion missed our lab check, on 12 similar pairs, nearly all with Cu. Clean cells at 0 K differed from the measurements, most of which were made hot, by 99% of their size on average (10 too high).", "our_tests_of_these_stacks": "In 12 stacks, longer leads with refined k-points moved the resistance by under 4%, but by 9% through graphene. In eight, denser k-points moved the work by under 1%. The structure is far less sure. Nearly tied forms have differed twofold in resistance. In ten such joins a repeat of 1.6 to 2 times the area, with nearly the same amount, changed the resistance by a median 11% and by up to 33%. It changed the work by a median 11% and by up to 43%, except that the weakest join's doubled. Those changes include any misses of the searches. In 12 drawn at random, a search of twice the effort from another seed ended over 0.01 J/m² lower twice and higher twice, by up to 0.09 J/m² (about 4% of a typical work). ", "limits": "A join with foreign atoms is in the lowest form that was found with the conductors' faces free to rearrange, and not as a process would leave it. Leads of one conductor are aligned or twinned, so their clean join has no ordinary grain boundary and little or no resistance, whereas two conductors' has its own. The repeat is too small for wide islands. Semilocal functionals can make an oxide or a halide conduct too well."}, "layers_in_r²SCAN": {"lower MoSi2": {"crystal": "C11b", "surface_cells": 4, "principal_strains_in_the_plane_percent": [0.0, 0.0], "strain_along_the_normal_percent": 0.0}, "O": {"atoms": {"O": 11}, "atoms_per_nm2": 15.5, "range_of_their_heights_A": 0.92}, "upper MoSi2": {"crystal": "C11b", "surface_cells": 4, "principal_strains_in_the_plane_percent": [0.0, 0.0], "strain_along_the_normal_percent": 0.0, "least_angle_between_its_closest_rows_and_those_of_the_crystal_below_deg": 0}, "the_conductor's_atoms_at_the_join_beyond_two_perfect_faces": 9}, "resistance": {"by_method": {"r²SCAN": {"specific_resistance_fOhm_m2": 615, "conductance_per_fOhm_m2": 0.001604, "perfect_crystal's_ballistic_conductance_per_fOhm_m2": 0.113, "percent_of_channels_reflected": 98.6, "specific_resistance_by_spin_fOhm_m2": {"up": 1260, "down": 1280}, "program's_estimate_of_the_k_sum's_error_in_the_conductance_percent": 1.0}, "PBEsol": {"specific_resistance_fOhm_m2": 337, "conductance_per_fOhm_m2": 0.002893, "perfect_crystal's_ballistic_conductance_per_fOhm_m2": 0.121, "percent_of_channels_reflected": 97.6, "specific_resistance_by_spin_fOhm_m2": {"up": 537, "down": 929}, "program's_estimate_of_the_k_sum's_error_in_the_conductance_percent": 0.9}, "LDA": {"specific_resistance_fOhm_m2": 250, "conductance_per_fOhm_m2": 0.003879, "perfect_crystal's_ballistic_conductance_per_fOhm_m2": 0.121, "percent_of_channels_reflected": 96.8, "specific_resistance_by_spin_fOhm_m2": {"up": 359, "down": 850}, "program's_estimate_of_the_k_sum's_error_in_the_conductance_percent": 1.0}}, "range_across_methods_as_percent_of_their_mean": 91.2, "what_it_adds_to_a_via_of_10_by_10_nm_in_r²SCAN_ohm": 6150, "spin": "r²SCAN's resistance is with spin, and with moments of up to 0.9 μB at or near the join. Without spin the same structure has 113 fΩ m² (82% less). PBEsol and LDA kept moments too, so the value without spin needn't be the truer one.", "r²SCAN_without_spin": {"specific_resistance_fOhm_m2": 113, "conductance_per_fOhm_m2": 0.008175, "perfect_crystal's_ballistic_conductance_per_fOhm_m2": 0.113, "percent_of_channels_reflected": 92.8, "program's_estimate_of_the_k_sum's_error_in_the_conductance_percent": 1.0, "doubts": ["Some of these results are doubtful; see the notes after them."], "notes_on_the_results": {"doubts": ["In r²SCAN: a crystal has few channels. "]}}}, "adhesion": {"the weakest cut": {"work_of_separation_J_m2": {"r²SCAN": 1.75, "PBEsol": 1.75, "RPBE": 1.12}, "O_atoms_on_each_half": {"lower": 0, "upper": 11}, "outer_layers_of_each_relaxed_half_ending_at_its_face": {"lower": "8 Si + 4 Mo / 7 Si + 5 Mo / 1 Si", "upper": "7 Si + 5 Mo (over 0.8 Å) / 11 O + 7 Si + 1 Mo (over 1.8 Å)"}, "work_functions_of_the_parted_faces_in_r²SCAN_eV": {"lower half": 4.75, "upper half": 6.16}}}, "other_low_forms": [{"r²SCAN_energy_over_the_given_form_J_m2": 0.0, "r²SCAN_specific_resistance_fOhm_m2": 616, "doubts": ["Some of these results are doubtful; see the notes after them."], "notes_on_the_results": {"doubts": ["In r²SCAN: a crystal has few channels. "]}}, {"r²SCAN_energy_over_the_given_form_J_m2": 0.05, "r²SCAN_specific_resistance_fOhm_m2": 197, "spin": "Unlike the given form's, its transmission has no moments.", "doubts": ["Some of these results are doubtful; see the notes after them."], "notes_on_the_results": {"doubts": ["In r²SCAN: a crystal has few channels. "]}}], "with_copper_for_comparison": {"Cu(111) | about 15 O atoms per nm² | Cu(111)": {"specific_resistance_fOhm_m2": {"r²SCAN": 2.24, "PBEsol": 2.09, "LAK": 2.35}, "work_of_separation_J_m2": {"r²SCAN": 0.81, "PBEsol": 0.86}, "notes": ["On parting, 12 Cu of the leads moved by over 1 Å (up to 3.9), and the work includes whatever that rebuilding gains."]}}, "bonds_and_charges_in_r²SCAN": {"O": {"its_atoms": {"O": {"atoms": 11, "mean_bader_charge_e": -1.65, "mean_hirshfeld_moment_muB": 0.01}}, "their_neighbours": {"O-O": {"shortest_A": 2.26}, "O-Si": {"shortest_A": 1.62, "within_2.12_A": {"for_each_atom": 2.1, "mean_A": 1.7}}, "O-Mo": {"shortest_A": 1.98, "within_2.53_A": {"for_each_atom": 0.5, "mean_A": 2.15}}}, "the_leads'_atoms_that_it_touches_beyond_that_range": {"Si": {"atoms": 8, "mean_bader_charge_e": 2.01, "mean_hirshfeld_moment_muB": 0.0}, "Mo": {"atoms": 3, "mean_bader_charge_e": 0.8, "mean_hirshfeld_moment_muB": 0.29}}}, "the leads' deeper relaxed planes": {"lower MoSi2": {"Si": {"atoms": 16, "mean_bader_charge_e": -0.08, "mean_hirshfeld_moment_muB": 0.0}, "Mo": {"atoms": 8, "mean_bader_charge_e": 0.15, "mean_hirshfeld_moment_muB": 0.0}}, "upper MoSi2": {"Mo": {"atoms": 8, "mean_bader_charge_e": 0.16, "mean_hirshfeld_moment_muB": 0.0}, "Si": {"atoms": 16, "mean_bader_charge_e": -0.09, "mean_hirshfeld_moment_muB": 0.0}}}, "net_bader_charge_e_per_nm2": {"O": -25.7}}, "notes": ["The given form has 9 more of the conductor's atoms than two perfect faces. That takes diffusion, so a real interface needn't reach it. ", "From the bottom up, the repeat's layers of atoms around the O are 7 Si + 4 Mo / 1 Mo / 11 O + 8 Si + 1 Mo (over 1.9 Å) / 1 Mo / 7 Si + 4 Mo, with 0.9, 2.4, 2.5 and 0.6 Å between their mean heights. The plane there that the fewest bonds between the leads' atoms cross has 8% as many as in the lower crystal, counting a bond as fading from 2.68 to 3.0 Å.", "On parting, 3 Si of the leads moved by over 1 Å (up to 1.9), and the work includes whatever that rebuilding gains.", "In r²SCAN, PBEsol and LDA: a crystal has few channels. ", "The largest moment between the leads is 0.9 μB in r²SCAN, 0.8 μB in PBEsol and 0.7 μB in LDA.", "r²SCAN found moments of up to 0.9 μB in the stack, counting the slab's far faces.", "PBEsol found moments of up to 0.8 μB in the stack, counting the slab's far faces.", "RPBE found moments of up to 0.9 μB in the stack, counting the slab's far faces."], "structure": {"about": "The relaxed slab. Its first 24 atoms and its next 24 are perfect crystal, which the lower and the upper lead continue.", "cell_A": [[9.0348, 0.0, 0.0], [4.4962, 7.8366, 0.0], [0.0, 0.0, 39.0]], "atoms_A": [["Si", 2.268, 1.314, 8.764], ["Si", 9.034, 5.232, 8.764], ["Si", 6.786, 1.314, 8.764], ["Si", 4.517, 5.232, 8.764], ["Si", 9.014, 2.604, 8.764], ["Si", 6.745, 6.523, 8.764], ["Si", 4.497, 2.604, 8.764], ["Si", 11.262, 6.523, 8.764], ["Mo", 0.0, 0.0, 8.764], ["Mo", 6.765, 3.918, 8.764], ["Mo", 4.517, 0.0, 8.764], ["Mo", 2.248, 3.918, 8.764], ["Si", 10.169, 3.273, 6.5], ["Si", 7.899, 7.191, 6.5], ["Si", 5.651, 3.273, 6.5], ["Si", 12.417, 7.191, 6.5], ["Si", 7.88, 4.564, 6.5], ["Si", 1.114, 0.645, 6.5], ["Si", 3.362, 4.564, 6.5], ["Si", 5.632, 0.645, 6.5], ["Mo", 7.9, 1.959, 6.5], ["Mo", 5.631, 5.877, 6.5], ["Mo", 3.383, 1.959, 6.5], ["Mo", 10.148, 5.877, 6.5], ["Mo", 6.792, 6.874, 28.702], ["Mo", 9.062, 2.956, 28.702], ["Mo", 11.31, 6.874, 28.702], ["Mo", 4.544, 2.956, 28.702], ["Si", 6.813, 4.27, 28.702], ["Si", 9.082, 0.351, 28.702], ["Si", 11.33, 4.27, 28.702], ["Si", 4.564, 0.351, 28.702], ["Si", 4.524, 5.56, 28.702], ["Si", 6.793, 1.642, 28.702], ["Si", 9.041, 5.56, 28.702], ["Si", 2.276, 1.642, 28.702], ["Mo", 1.161, 0.997, 30.966], ["Mo", 7.927, 4.915, 30.966], ["Mo", 5.679, 0.997, 30.966], ["Mo", 3.409, 4.915, 30.966], ["Si", 5.678, 6.229, 30.966], ["Si", 7.947, 2.31, 30.966], ["Si", 10.195, 6.229, 30.966], ["Si", 3.43, 2.31, 30.966], ["Si", 12.424, 7.519, 30.966], ["Si", 5.658, 3.601, 30.966], ["Si", 7.906, 7.519, 30.966], ["Si", 10.176, 3.601, 30.966], ["Si", 3.29, 4.589, 15.505], ["Si", 5.608, 0.631, 15.571], ["Si", 5.642, 3.212, 15.478], ["Si", 7.745, 4.668, 19.543], ["Si", 12.451, 7.217, 15.597], ["Si", 10.006, 1.737, 19.491], ["Si", 10.147, 3.296, 15.557], ["Si", 7.898, 7.203, 15.557], ["Mo", 5.657, 5.857, 15.554], ["Mo", 7.959, 1.958, 15.506], ["Mo", 3.328, 1.951, 15.518], ["Mo", 10.138, 5.911, 15.457], ["Si", 4.482, 2.597, 13.278], ["Si", 11.278, 6.535, 13.301], ["Si", 6.747, 6.535, 13.298], ["Si", 9.036, 2.596, 13.299], ["Si", 4.515, 5.231, 13.307], ["Si", 6.785, 1.305, 13.308], ["Si", 2.222, 1.291, 13.348], ["Si", 9.025, 5.231, 13.29], ["Mo", 6.757, 3.91, 13.288], ["Mo", 4.496, 7.824, 13.278], ["Mo", 4.511, 0.007, 13.267], ["Mo", 2.246, 3.915, 13.261], ["Si", 5.635, 0.645, 11.03], ["Si", 3.363, 4.568, 11.03], ["Si", 7.882, 4.564, 11.026], ["Si", 1.117, 0.646, 11.039], ["Si", 5.649, 3.27, 11.031], ["Si", 12.419, 7.191, 11.052], ["Si", 7.894, 7.194, 11.036], ["Si", 10.166, 3.267, 11.03], ["Mo", 7.9, 1.96, 11.015], ["Mo", 5.633, 5.874, 11.015], ["Mo", 10.145, 5.877, 11.007], ["Mo", 3.381, 1.959, 11.01], ["Mo", 7.896, 4.856, 21.963], ["Mo", 1.136, 1.031, 21.9], ["Mo", 5.723, 1.004, 21.964], ["Mo", 3.401, 4.912, 22.028], ["Si", 5.662, 6.209, 21.867], ["Si", 7.926, 4.573, 15.524], ["Si", 7.926, 7.565, 21.86], ["Si", 10.209, 6.227, 21.946], ["Si", 5.616, 3.591, 21.93], ["Si", 12.426, 7.512, 21.917], ["Si", 7.316, 2.231, 17.854], ["Si", 10.166, 3.621, 21.969], ["Mo", 6.797, 6.885, 24.153], ["Mo", 9.051, 2.948, 24.188], ["Mo", 4.54, 2.947, 24.206], ["Mo", 11.306, 6.876, 24.202], ["Si", 9.066, 0.357, 24.152], ["Si", 6.8, 4.252, 24.158], ["Si", 11.311, 4.256, 24.197], ["Si", 4.566, 0.357, 24.174], ["Si", 4.541, 5.571, 24.174], ["Si", 6.841, 1.668, 24.148], ["Si", 2.275, 1.646, 24.141], ["Si", 9.044, 5.576, 24.174], ["Mo", 1.164, 0.994, 26.447], ["Mo", 7.925, 4.918, 26.446], ["Mo", 3.411, 4.916, 26.458], ["Mo", 5.68, 0.997, 26.458], ["Si", 7.944, 2.309, 26.434], ["Si", 5.678, 6.23, 26.43], ["Si", 10.193, 6.229, 26.44], ["Si", 3.425, 2.307, 26.436], ["Si", 12.428, 7.525, 26.433], ["Si", 5.661, 3.6, 26.433], ["Si", 10.173, 3.599, 26.431], ["Si", 7.908, 7.523, 26.428], ["O", 8.941, 4.721, 18.446], ["O", 1.776, 2.953, 18.736], ["Mo", 6.809, 6.961, 19.68], ["O", 8.364, 2.131, 19.216], ["O", 3.957, 4.127, 18.301], ["Si", 9.883, 5.998, 17.971], ["O", 6.571, 3.778, 18.544], ["Si", 5.141, 0.776, 19.515], ["O", 3.87, 1.744, 19.162], ["Si", 5.429, 4.947, 17.799], ["Mo", 1.154, 0.613, 16.394], ["O", 6.206, 1.13, 18.302], ["O", 8.974, 7.177, 18.891], ["O", 4.994, 5.963, 19.114], ["Si", 3.434, 2.337, 21.894], ["Si", 3.472, 5.275, 19.621], ["Si", 3.197, 2.614, 17.942], ["Mo", 7.899, 2.319, 21.298], ["O", 1.289, 0.508, 18.363], ["O", 11.302, 6.031, 18.826]]}, "run_times": ["r²SCAN relaxation of a bulk crystal, in our DFT code (3 atoms): 22 s on 16 vCPUs (AMD EPYC).", "r²SCAN relaxation of the bulk crystals on their common plane lattice, in our DFT code (3 atoms): 32 s on 16 vCPUs (AMD EPYC).", "search for the stack's forms with the learned potentials PET-MAD-XS and PET-MAD, 9 runs (137 to 143 atoms): 1,288 to 8,181 s each on 16 vCPUs (AMD EPYC, Intel Xeon).", "r²SCAN relaxation of the stack, in our DFT code, 13 runs (134 to 143 atoms): 22 to 45 s each on one H200.", "r²SCAN single point of a strained bulk crystal, in our DFT code (3 atoms): 44 s on 16 vCPUs (AMD EPYC).", "r²SCAN relaxation of the stack, in our DFT code, 9 runs (140 atoms): 28 to 81 s each on one H100.", "r²SCAN single point, in our DFT code, 5 runs (140 atoms): 48 to 83 s each on one H100.", "search for the weakest cut with the learned potentials PET-MAD-XS and PET-MAD, 2 runs (140 atoms): 758 to 776 s each on 16 vCPUs (AMD EPYC).", "r²SCAN relaxation of one of the parted halves, in our DFT code, 12 runs (61 to 79 atoms): 12 to 20 s each on one H100.", "r²SCAN single point, in our DFT code, 2 runs (61 to 79 atoms): 963 to 1,054 s each on 16 vCPUs (Intel Xeon).", "PBEsol relaxation of a bulk crystal, in our DFT code (3 atoms): 27 s on 16 vCPUs (AMD EPYC).", "PBEsol single point, in our DFT code, 2 runs (61 to 79 atoms): 421 to 548 s each on 16 vCPUs (Intel Xeon).", "RPBE relaxation of a bulk crystal, in our DFT code (3 atoms): 27 s on 16 vCPUs (AMD EPYC).", "RPBE single point, in our DFT code, 2 runs (61 to 79 atoms): 469 to 550 s each on 16 vCPUs (AMD EPYC 9755, Intel Xeon).", "PBEsol single point, in our DFT code (140 atoms): 22 s on one H100.", "RPBE single point, in our DFT code (140 atoms): 24 s on one H100.", "r²SCAN transmission in our DFT code, 8 runs (260 atoms): 110 to 1,580 s each on one H100.", "PBEsol transmission in our DFT code, 2 runs (260 atoms): 268 to 1,458 s each on one H100.", "LDA transmission in our DFT code, 2 runs (260 atoms): 235 to 1,383 s each on one H100.", "r²SCAN single point, in our DFT code, 3 runs (137 to 143 atoms): 63 to 77 s each on one H200.", "PBEsol single point, in our DFT code (137 atoms): 21 s on one H200.", "RPBE single point, in our DFT code (137 atoms): 22 s on one H200.", "PBEsol single point of a strained bulk crystal, in our DFT code (3 atoms): 31 s on 16 vCPUs (Intel Xeon).", "RPBE single point of a strained bulk crystal, in our DFT code (3 atoms): 29 s on 16 vCPUs (Intel Xeon).", "r²SCAN transmission in our DFT code, 2 runs (257 atoms): 216 to 1,442 s each on one H200.", "PBEsol transmission in our DFT code, 2 runs (257 atoms): 185 to 1,140 s each on one H200.", "LDA transmission in our DFT code, 2 runs (257 atoms): 212 to 1,214 s each on one H200."]}